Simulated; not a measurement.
{"formula": "Sr3Co2NbO9", "space_group": "C2", "property": "electronic permittivity and Born charges", "method": {"name": "HSE06 perturbation theory, with the ions held, on the structure from r²SCAN+U (U = 2.3 eV on Co), in its magnetic order", "program": "dft", "known_error": "In our tests of HSE06 on 15 magnetic insulators, beside four in which it gave no value or didn't finish, the electronic permittivity was typically 6% from the measured one, and no crystal's mean error was much over 10%, except in two compounds of Eu, whose values were 20 and 51% too high."}, "notes": ["The indices and the reflectance, at normal incidence, hold well below the gap and above the vibrations, and the polarisability is by Clausius and Mossotti's relation. A single permittivity is a mean over directions, and the single index and the reflectance follow from the mean electronic permittivity. The principal indices are listed lowest first, and the birefringence is their spread.", "Tensors have x along a and y in the plane of a and b, and a Born tensor is that of the atom at its site's listed position, with a row for each direction of the field. An element's sites are numbered in the structure's order.", "The structure's stability wasn't tested in HSE06.", "The remaining notes are on the crystal's structure and ground state.", "In our tests on oxides, the gap in r²SCAN with a U missed measured ones by 0.5 eV on average, and was about as often too wide as too narrow.", "r²SCAN+U can choose the wrong magnetic order, or give one to a crystal that really has none.", "With a U, an order of the d orbitals can distort a crystal far more than it really does."], "caution": "Some of these results are doubtful; see the notes after them.", "values": {"electronic_permittivity": 8.26, "refractive_index": 2.87, "principal_refractive_indices": [2.419, 2.49, 3.568], "birefringence": 1.149, "reflectance_below_the_gap": 0.234, "electronic_polarisability_Å3_per_formula_unit": 30.7, "electronic_permittivity_tensor": [[10.9, 0, -2.93], [0, 5.85, 0], [-2.93, 0, 8.03]], "born_charges_e": [{"site": "Sr1", "mean": 2.54, "tensor": [[2.81, 0, 0.31], [0, 2.45, 0], [-0.04, 0, 2.36]]}, {"site": "Sr2", "mean": 2.56, "tensor": [[2.47, -0.33, -0.09], [-0.09, 2.53, 0.32], [0.01, -0.1, 2.67]]}, {"site": "Co", "mean": 3.93, "tensor": [[3.53, -0.76, 2.37], [0.29, 4.8, 0.35], [0.89, 0.96, 3.46]]}, {"site": "Nb", "mean": 9.12, "tensor": [[9.1, 0, -3.2], [0, 7.76, 0], [-0.47, 0, 10.51]]}, {"site": "O1", "mean": 1.14, "tensor": [[3.84, 0, -3.41], [0, -1.25, 0], [-3.11, 0, 0.84]]}, {"site": "O2", "mean": -2.86, "tensor": [[-2.17, 0.71, -0.46], [0.9, -3.28, 1.44], [-0.82, 1.34, -3.13]]}, {"site": "O3", "mean": -3.23, "tensor": [[-1.54, 0.84, 0.53], [-0.93, -3.71, -1.42], [-1.71, -2.95, -4.44]]}, {"site": "O4", "mean": -4.2, "tensor": [[-6.6, -0.1, 3.68], [0.13, -1.77, -0.21], [3.23, -0.05, -4.24]]}, {"site": "O5", "mean": -2.59, "tensor": [[-3.57, 3.06, -2.88], [0.8, -3.04, 1.02], [0.2, -0.6, -1.18]]}]}, "structure": {"cell": {"a": 9.607, "b": 5.559, "c": 6.803, "beta": 90.53}, "sites": [["Sr", "2a", 0, 0, 0], ["Sr", "4c", 0.1655, 0.5006, 0.3239], ["Co", "4c", 0.1667, 0.5024, 0.8389], ["Nb", "2b", 0, 0.0051, 0.5], ["O", "2a", 0, 0.4845, 0], ["O", "4c", 0.0824, 0.7708, 0.6727], ["O", "4c", 0.0851, 0.273, 0.6656], ["O", "4c", 0.1669, 0.0114, 0.3352], ["O", "4c", 0.25, 0.2051, 0.9941]], "relaxed_in": "r²SCAN+U (U = 2.3 eV on Co)", "starting_structure": "a calculated one from the Alexandria database"}, "ground_state": {"method": "r²SCAN+U", "program": "dft", "energy_above_hull_meV_per_atom": 36, "magnetic_order": "antiferromagnetic"}, "notes_on_the_results": {"notes": ["Where the gap without exact exchange is narrow or closed, as it is here, HSE06's electronic permittivity can be far off.", "In HSE06, a Born charge on O is over +5 e in one direction, as in very few of our runs. So the electrons may be near an instability, and these values far off.", "The remaining notes are on the crystal's structure and ground state.", "The crystal's relaxation began in space group P-3m1 with 15 atoms in the primitive cell, and didn't keep that symmetry."]}, "run_times": {"this_property": ["HSE06 single point (30 atoms, 24 k-points, spin-polarised): 16 min on 16 vCPUs (Intel Xeon).", "HSE06 DFPT permittivity and Born charges with their ground state (30 atoms, 24 k-points, further k-points of its own for the field's response, spin-polarised): 85 min on 32 vCPUs (Intel Xeon).", "Together these used 49 vCPU-hours."]}}